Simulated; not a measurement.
{"formula": "Ni2FeSbO6", "space_group": "R3", "property": "phonon spectrum", "method": {"name": "harmonic phonons by finite displacements in r²SCAN+U", "program": "The DFT code for the forces and phonopy 4.13 for the interpolation, with our own scripts for the force constants and sums", "known_error": "In our tests of r²SCAN on magnetic insulators, mostly with a U, the highest optical frequency at Γ, without any longitudinal shift, was typically 1% from the measured one and at worst 35% (17 crystals), and the entropy, which lacks the spins' part, up to 22% too low (4)."}, "notes": ["The force constants are from frozen waves at 4 distinct wavevectors, on a superlattice that is at least 10 Å across.", "The LO–TO splitting is from Born charges and ε∞ found by perturbation theory with PBEsol+U, on the crystal as relaxed in PBEsol+U, with a U of 3.5 eV on Fe and 6.2 eV on Ni, so the longitudinal modes and the highest frequency are less sure than the rest.", "The optical frequencies at Γ are without the shift of the longitudinal modes.", "The sums over the modes are given whether or not the crystal survives to each temperature, and leave out anharmonicity, thermal expansion and the spins' part.", "An instability between the calculated wavevectors could be missed, as could a weak one to a uniform strain.", "The Debye temperature is that of a Debye spectrum with the same mean frequency, and can lie far from the usual one, which rests on the sound waves.", "The dispersion's lines are in the reciprocal axes of the conventional cell, and run from Γ up to the wave that doubles the primitive cell. A point with * is interpolated, which is least sure for the lowest branches, and can make a real mode imaginary. At ζ = 0 the longitudinal modes have their shift for that direction.", "Wavevectors q are in the reciprocal axes of the conventional cell.", "The values leave out spin–orbit coupling.", "The remaining notes are on the crystal's structure and ground state.", "In our tests on oxides, the gap in r²SCAN with a U missed measured ones by 0.5 eV on average, and was about as often too wide as too narrow.", "r²SCAN+U can choose the wrong magnetic order, or give one to a crystal that really has none."], "structure": {"cell": {"a": 5.121, "c": 13.84}, "sites": [["Ni", "3a", 0, 0, 0], ["Ni", "3a", 0, 0, 0.4944], ["Fe", "3a", 0, 0, 0.2048], ["Sb", "3a", 0, 0, 0.6981], ["O", "9b", 0.0356, 0.3519, 0.7664], ["O", "9b", 0.0374, 0.6773, 0.2686]], "relaxed_in": "r²SCAN+U (U = 2.4 eV on Ni and 2.5 eV on Fe)", "starting_structure": "a calculated one from the Alexandria database"}, "values": {"has_imaginary_modes": false, "highest_frequency_cm-1": 706, "optical_frequencies_at_gamma_cm-1": [180, 218, 220, 220, 229, 229, 276, 276, 295, 311, 311, 342, 342, 350, 413, 421, 421, 450, 477, 477, 536, 543, 543, 596, 643, 643, 699], "highest_longitudinal_frequency_at_gamma_cm-1": 701, "frequencies_at_zone_boundary_cm-1": {"q = (0, 0, 3/2)": [116, 116, 155, 155, 176, 185, 219, 262, 262, 262, 273, 273, 329, 329, 340, 340, 376, 409, 437, 437, 456, 456, 523, 531, 562, 562, 630, 630, 688, 706], "q = (0, 1/2, 1)": [120, 132, 159, 165, 176, 186, 201, 211, 238, 245, 287, 300, 315, 336, 353, 354, 368, 389, 426, 455, 471, 476, 490, 527, 566, 597, 607, 641, 679, 687], "q = (1/2, 0, 1/2)": [123, 130, 143, 155, 175, 188, 237, 247, 253, 266, 268, 284, 303, 308, 339, 348, 379, 404, 424, 441, 465, 482, 484, 523, 557, 582, 604, 648, 694, 700]}, "dispersion_cm-1": {"(ζ, 0, 0)": {"ζ = 0": [0, 0, 0, 180, 218, 220, 221, 229, 238, 276, 277, 295, 311, 315, 342, 350, 359, 413, 421, 450, 452, 477, 522, 536, 543, 585, 596, 643, 695, 699], "ζ = 3/4*": [107, 114, 157, 173, 177, 188, 211, 229, 246, 270, 277, 291, 321, 323, 341, 352, 372, 397, 432, 449, 460, 473, 503, 528, 559, 575, 615, 640, 688, 698], "ζ = 3/2": [120, 132, 159, 165, 176, 186, 201, 211, 238, 245, 287, 300, 315, 336, 353, 354, 368, 389, 426, 455, 471, 476, 490, 527, 566, 597, 607, 641, 679, 687]}, "(ζ, ζ, 0)": {"ζ = 0": [0, 0, 0, 180, 218, 220, 221, 229, 238, 276, 277, 295, 311, 315, 342, 350, 359, 413, 421, 450, 452, 477, 522, 536, 543, 585, 596, 643, 695, 699], "ζ = 1/3*": [130, 142, 145, 156, 169, 186, 200, 223, 255, 271, 284, 285, 312, 317, 348, 358, 369, 399, 426, 442, 467, 480, 485, 517, 571, 591, 603, 646, 689, 691], "ζ = 1/2": [120, 132, 159, 165, 176, 186, 201, 211, 238, 245, 287, 300, 315, 336, 353, 354, 368, 389, 426, 455, 471, 476, 490, 527, 566, 597, 607, 641, 679, 687]}, "(0, 0, ζ)": {"ζ = 0": [0, 0, 0, 180, 220, 220, 224, 229, 229, 276, 276, 311, 311, 324, 342, 342, 386, 413, 421, 421, 477, 477, 493, 540, 543, 543, 643, 643, 682, 701], "ζ = 3/4*": [71, 72, 122, 180, 187, 189, 216, 242, 250, 279, 281, 300, 315, 318, 343, 345, 381, 412, 426, 428, 469, 470, 506, 538, 546, 557, 633, 640, 685, 704], "ζ = 3/2": [116, 116, 155, 155, 176, 185, 219, 262, 262, 262, 273, 273, 329, 329, 340, 340, 376, 409, 437, 437, 456, 456, 523, 531, 562, 562, 630, 630, 688, 706]}}, "density_of_states": {"bin_width_cm-1": 40, "percent_of_modes": [0, 1, 3, 7, 9, 7, 7, 10, 9, 5, 5, 9, 5, 4, 6, 4, 3, 7]}, "mean_frequency_cm-1": 371, "mean_frequency_by_element_cm-1": {"Ni": 231, "Fe": 242, "Sb": 238, "O": 462}, "debye_temperature_of_the_mean_frequency_K": 713, "widest_gap_cm-1": 30, "branch_groups": [{"branches": 18, "range_cm-1": [0, 413], "kinetic_energy_percent": {"O": 37, "Ni": 32, "Fe": 16, "Sb": 15}}, {"branches": 10, "range_cm-1": [421, 649], "kinetic_energy_percent": {"O": 94}}, {"branches": 2, "range_cm-1": [679, 706], "kinetic_energy_percent": {"O": 95}}], "zero_point_energy_meV_per_atom": 69.1, "vibrational_free_energy_meV_per_atom": {"50 K": 69, "100 K": 68, "200 K": 61, "298 K": 47, "600 K": -31, "1000 K": -191}, "vibrational_entropy_J_per_K_mol_atoms": {"50 K": 0.6, "100 K": 3.1, "200 K": 10.3, "298 K": 17.0, "600 K": 31.9, "1000 K": 44.0}, "isochoric_heat_capacity_J_per_K_mol_atoms": {"50 K": 1.6, "100 K": 6.4, "200 K": 14.5, "298 K": 18.8, "600 K": 23.1, "1000 K": 24.2}, "isochoric_specific_heat_at_298_K_J_per_g_K": 0.482, "mean_on_site_force_constant_N_per_m": {"Ni": 211, "Fe": 224, "Sb": 552, "O": 221}, "rms_displacement_along_one_axis_at_298_K_Å": {"Ni": 0.063, "Fe": 0.062, "Sb": 0.051, "O": 0.069}, "rms_displacement_along_one_axis_at_0_K_Å": {"Ni": 0.038, "Fe": 0.038, "Sb": 0.028, "O": 0.052}, "rms_displacement_by_axis_at_298_K_Å": {"Ni": {"c": 0.066, "perpendicular to c": 0.062}, "Fe": {"c": 0.064, "perpendicular to c": 0.062}, "Sb": {"c": 0.053, "perpendicular to c": 0.051}, "O": {"c": 0.072, "perpendicular to c": 0.067}}}, "ground_state": {"method": "r²SCAN+U", "program": "dft", "energy_above_hull_meV_per_atom": 21, "magnetic_order": "antiferromagnetic"}, "notes_on_the_results": {"notes": ["The zone's boundary is listed only where a wave doubles the cell. The softest mode there has 46% of its kinetic energy on Sb, 31% on Ni and 19% on O, and moves the atoms mostly perpendicular to c.", "The forces are those of its calculated antiferromagnetic order at 0 K."]}, "run_times": {"this_property": ["r²SCAN+U single point, 93 runs (spin-polarised): from 20 s (20 atoms, 108 k-points) to 1.9 min (40 atoms, 54 k-points) on 16 vCPUs (AMD EPYC), summing to 85 min.", "PBEsol+U single point (20 atoms, 49 k-points, spin-polarised): 11 s on 4 vCPUs (AMD EPYC).", "PBEsol+U single point (20 atoms, 242 k-points, spin-polarised): 15 s on 16 vCPUs (AMD EPYC).", "PBEsol+U relaxation (20 atoms, 49 k-points, spin-polarised, 5 steps): 12 s on 16 vCPUs (AMD EPYC).", "PBEsol+U single point with band energies, 3 runs (20 atoms, 242 k-points, spin-polarised): from 20 s (bands at 47 k-points) to 24 s (bands at 56 k-points) on 16 vCPUs (AMD EPYC), summing to 64 s.", "PBEsol+U DFPT permittivity and Born charges with their ground state (20 atoms, 81 k-points, further k-points of its own for the field's response, spin-polarised): 51 s on 16 vCPUs (AMD EPYC).", "phonopy, phonon spectrum and thermal properties from given force constants (10 atoms): 7 s on 4 vCPUs (AMD EPYC).", "phonopy, phonon density of states from given force constants (10 atoms): 4 s on 4 vCPUs (AMD EPYC).", "phonopy, phonon dispersion from given force constants (10 atoms): 2 s on 4 vCPUs (AMD EPYC).", "Together these used 23 vCPU-hours."]}}